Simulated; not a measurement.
{"formula": "BaLaCuTeSe2", "space_group": "Pnma", "property": "effective masses", "method": {"name": "r²SCAN+rVV10 without spin–orbit coupling or phonons, as the bare bands' conductivity masses, averaged over each edge's carriers at 300 K", "program": "The DFT code and BoltzTraP2 26.3.1", "known_error": "In our tests against HSE06 with spin–orbit coupling, r²SCAN's mean masses were 8% off for the electrons of 12 semiconductors and 13% off for the holes of nine, which were mostly too light."}, "notes": ["A carrier's mass is the harmonic mean over directions.", "The distance to the next band is the least at one k-point, among the states within 0.1 eV of the edge.", "Spin–orbit coupling on its heavy atoms can change the masses markedly.", "The remaining notes are on the crystal's structure and ground state.", "r²SCAN+rVV10 puts Cu's and Ag's filled d levels too high, so such a compound's gap is typically 0.6 to 1.1 eV too narrow, and can close."], "values": {"electron_mass_mₑ": 0.74, "electron_masses_by_direction_mₑ": {"along b": 0.42, "along a": 0.95, "along c": 1.6}, "electron_density_of_states_mass_mₑ": 0.91, "effective_density_of_conduction_states_at_300_K_per_cm3": 2.2e+19, "conduction_bottom_at": "Γ", "distance_to_the_next_conduction_band_eV": 0.2, "hole_mass_mₑ": 1.3, "hole_masses_by_direction_mₑ": {"along b": 1.1, "along c": 1.1, "along a": 2.0}, "hole_density_of_states_mass_mₑ": 1.6, "effective_density_of_valence_states_at_300_K_per_cm3": 5.1e+19, "valence_top_at": "Γ", "distance_to_the_next_valence_band_eV": 0.0}, "structure": {"cell": {"a": 12.008, "b": 4.499, "c": 12.391}, "sites": [["Ba", "4c", 0.2023, 0.25, 0.0086], ["La", "4c", 0.0127, 0.25, 0.6795], ["Cu", "4c", 0.2478, 0.25, 0.2925], ["Te", "4c", 0.452, 0.25, 0.3604], ["Se", "4c", 0.1058, 0.25, 0.4394], ["Se", "4c", 0.2746, 0.25, 0.7054]], "relaxed_in": "r²SCAN+rVV10", "starting_structure": "a calculated one from the Open Quantum Materials Database"}, "ground_state": {"method": "r²SCAN+rVV10", "program": "dft", "energy_above_hull_meV_per_atom": 26, "magnetic_order": "none"}, "run_times": {"this_property": ["r²SCAN+rVV10 single point with band energies, 6 runs (24 atoms, 20 k-points): from 21 s (bands at 24 k-points) to 2.9 min (bands at 320 k-points) on 16 vCPUs (Intel Xeon), summing to 9.4 min.", "BoltzTraP2, band interpolation and Boltzmann transport (24 atoms, 12 bands, 433 irreducible k-points): 8 s on 4 vCPUs (Intel Xeon).", "Together these used 2.5 vCPU-hours."]}}